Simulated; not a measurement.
{"formula": "GaH4Br", "space_group": "P1", "property": "orbital make-up of the electronic states", "method": {"name": "r²SCAN+rVV10, with Löwdin's projections of the states", "program": "our DFT code", "known_error": "In our tests on 61 crystals, our DFT code and VASP agreed within 0.05 eV on a centre and 1 point on a share nine times in ten, but another choice of orbitals often changes a share by 10 to 60% of itself, and typically moves a centre by 0.1 eV, or by 0.3 for an early metal's d and 0.7 for a metal's p."}, "notes": ["Our DFT code projects the states on free atoms' orbitals, made orthogonal by Löwdin's method, and our own script averages over energy, so counts and shares are approximate.", "A shell's centre is the mean energy of the middle 80% of its filled states, over all its element's atoms, and its marks are the means around their 10% and 90% points. Its count includes its share of the bonds, so a formally empty shell has one too.", "Energies are from the valence-band top, and states are counted down to −12 eV, or −17 for Ga 4s, Ga 4p and Br 4p. A shell may have gaps between its marks, so its centre is a mean and needn't be a level. Weight in a distant band can pull a mark far out, and the centre too.", "The shares of the highest filled and the lowest empty state are means over any states that are degenerate with them. Those within 0.3 eV can differ, since a flatter band nearby can outweigh that state.", "The rest of the states lies in shells that aren't named, such as most elements' outer s, or in no orbital, as between the atoms.", "These states are calculated without spin–orbit coupling, which would split Br 4p.", "The remaining notes are on the crystal's structure and ground state.", "The gap in r²SCAN+rVV10 is typically 20 to 30% too narrow, by our tests."], "caution": "The crystal's structure or ground state is in some doubt; see the notes after the results.", "values": {"filled_shells": {"Ga 4s": {"electrons_per_atom": 1.9, "centre_eV": -2.94, "lower_mark_eV": -5.2, "upper_mark_eV": -0.2}, "Ga 4p": {"electrons_per_atom": 0.9, "centre_eV": null, "lower_mark_eV": null, "upper_mark_eV": -0.3}, "H 1s": {"electrons_per_atom": 1.0, "centre_eV": -4.98, "lower_mark_eV": -5.8, "upper_mark_eV": -4.3}, "Br 4p": {"electrons_per_atom": 5.3, "centre_eV": -2.05, "lower_mark_eV": -4.5, "upper_mark_eV": -0.4}}, "shares_within_0.3_eV_of_the_valence_band_top_percent": {"Br 4p": 55, "Ga 4s": 33, "Ga 4p": 10, "H 1s": 1, "the rest": 1}, "shares_within_0.3_eV_of_the_conduction_band_bottom_percent": {"Ga 4p": 89, "Br 4p": 4, "H 1s": 2, "Ga 4s": 1, "the rest": 4}, "shares_of_the_highest_filled_state_percent": {"Br 4p": 59, "Ga 4s": 31, "Ga 4p": 8, "H 1s": 1, "the rest": 1}, "shares_of_the_lowest_empty_state_percent": {"Ga 4p": 95, "Br 4p": 1, "Ga 4s": 1, "the rest": 3}}, "structure": {"cell": {"a": 3.874, "b": 3.775, "c": 7.128, "alpha": 90.23, "beta": 91.95, "gamma": 89.9}, "sites": [["Ga", "1a", 0, 0, 0], ["H", "1a", -0.001, 0.0721, 0.5127], ["H", "1a", 0.1368, 0.9352, 0.5066], ["H", "1a", 0.5824, 0.5158, 0.3736], ["H", "1a", 0.5235, 0.4991, 0.2731], ["Br", "1a", 0.5867, 0.5023, 0.82]], "relaxed_in": "r²SCAN+rVV10", "starting_structure": "a calculated one from the Alexandria database"}, "ground_state": {"method": "r²SCAN+rVV10", "program": "our DFT code", "energy_above_hull_meV_per_atom": 89, "magnetic_order": "none"}, "notes_on_the_results": {"notes": ["Part of Ga 4p lies far down, among the s bands, which pull its lower mark down to −14.3 eV, and can pull its centre too, which comes out at −3.69 eV, so neither is given as a value.", "The remaining notes are on the crystal's structure and ground state.", "The crystal's relaxation moved far from the starting structure."]}, "run_times": {"this_property": ["Our DFT code, r²SCAN+rVV10 single point with density of states (6 atoms, 196 k-points, 1,680-point k-mesh for the density of states): 32 s on 16 vCPUs (Intel Xeon)."]}}